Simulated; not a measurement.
{"formula": "BaNi2Si", "space_group": "Pmmn", "property": "dilute substitutional solute", "of": {"solute": "As"}, "method": {"name": "r²SCAN supercell, relaxed in a fixed cell and corrected for its strain", "program": "dft", "known_error": "In pure non-magnetic metals, plain r²SCAN missed 22 measured heats of solution by 0.13 eV on average and up to 0.5, 32 changes of volume by 0.6 Å³ and up to 3.8, with transition metals' the worst, and 18 bindings with a vacancy by 0.07 eV and up to 0.2, and all three heats at saturation were 0.3 to 0.7 eV too high; no compound was checked."}, "notes": ["One atom of As took the place of one of Si or Ni or Ba in a supercell of 48 atoms that repeats every 9.7 Å, and the atoms were relaxed in the fixed cell. Each of three unlike sites was calculated."], "caution": "Some of these results are doubtful; see the notes after them.", "structure": {"origin_choice": 2, "cell": {"a": 4.028, "b": 6.523, "c": 6.021}, "sites": [["Ba", "2a", 0.25, 0.25, 0.1199], ["Ni", "4e", 0.25, 0.0653, 0.5939], ["Si", "2b", 0.25, 0.75, 0.4097]], "relaxed_in": "r²SCAN", "starting_structure": "a calculated one from the Open Quantum Materials Database"}, "values": {"replaces": "Si", "heat_of_solution_from_its_element_eV": -1.99, "chemical_potential_of_the_replaced_atom_for_that_heat_from_its_element_eV": -1.82, "heat_of_solution_at_saturation_eV": 1.28, "change_of_volume_Å3_per_solute_atom": 1.8}, "ground_state": {"method": "r²SCAN", "program": "dft", "energy_above_hull_meV_per_atom": 0, "magnetic_order": "none"}, "notes_on_the_results": {"notes": ["Its heat of solution on Si is −1.99 eV, counted from black As (space group Cmce, not its usual form), so dissolving it gives off heat. That is for the growth of the host that favours the solute most, with a chemical potential, counted from the element at 0 K, of −1.82 eV for Si, in equilibrium with elemental Ni and solid Ba₂Ni₃ from OQMD. The heat would be −0.29 eV on Ni and 0.23 eV on Ba, in the growth that favours each. So those differences needn't be site preferences. The As prefers the site of Si to that of Ni by 1.95 eV where the host is grown poorest in Si, the site of Si to that of Ni by 0.95 eV where it is poorest in Ni, and the site of Si to that of Ni by 1.23 eV where it is poorest in Ba. At saturation the heat on Si is 1.28 eV, with chemical potentials, counted from the elements at 0 K, of −3.19 eV for As and −1.75 eV for Si, in equilibrium with elemental Ni, solid Ni₃Si from the Materials Project and solid Ba₂₀As₁₃ from the Materials Project. The higher the heat at saturation, the less dissolves.", "With the As on Si, relaxing moves the nearest atoms: 6 Ni by 0.03 Å outwards on average. The As ends 0.17 Å off the site, and as nearest neighbours has 6 Ni at 2.40 Å. By the cell's stress and the host's bulk modulus, each atom of As would swell the crystal by 1.8 Å³, or 9% of a mean atom's volume. This state has no moments, and no run started with one on the solute.", "On Ni the As would change the volume by +7.1 Å³, and has 3 Ni at 2.44 Å and 3 Si at 2.60 Å. On Ba it would change the volume by −3.0 Å³, ends 1.31 Å off the site, and has 2 Ni at 2.41 Å and 1 Si at 2.53 Å.", "No site between the atoms was calculated. Each cell was relaxed again after the As had been pushed 0.3 Å off its place, so that no symmetry could hold it. That lowered the cell's energy by 0.07 eV for the lone As on Ba, and the results above are for that form. A lower form may still have been missed. Zero-point motion and the entropy of vibrations are left out."]}, "run_times": {"this_property": ["Choice of a supercell: 3 s on 16 vCPUs (AMD EPYC).", "r²SCAN single point, 11 runs: from 15 s (8 atoms, 960 k-points) to 4.1 min (48 atoms, 160 k-points) on 16 vCPUs (AMD EPYC), summing to 17 min.", "r²SCAN relaxation in a fixed cell, 10 runs (48 atoms, 18 k-points): from 33 s (4 steps) to 75 s (11 steps) on 16 vCPUs (AMD EPYC), summing to 8.1 min.", "Together these used 6.7 vCPU-hours.", "Its runs, timed or not, include those on the perfect crystal, but not any shared ones behind its elements' energies and its competing phases."]}}